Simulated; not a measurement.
{"formula": "KVO(AsO4)", "space_group": "Pna2_1", "property": "relaxed structure and formation energy", "method": {"name": "r²SCAN+U (U = 1 eV on V)", "program": "dft", "known_error": "On oxides and halides with a U in our tests, it missed measured formation enthalpies by 0.03 eV per atom and volumes by 1% on average. Its competing phases and elements may have used any of our builds. Put on one zero, their energies agreed within 0.13 meV per atom in nine of ten, but about one magnetic run in fifty ended in another state."}, "notes": ["A learned potential took the relaxation's first steps, and DFT finished it. No distortion of lower symmetry was looked for, except any that an order of spins or orbitals brings, so the crystal may be unstable against one.", "The hull is built from a list of measured and predicted phases of these elements, in the same method. Most of those were relaxed by a learned potential and then loosely by DFT, which in a few left the potential's cell as it was.", "The energies of the metals with a U, and of O₂, F₂ and Cl₂, each have a shift that is fitted to measured formation enthalpies.", "A label such as K1 counts that element's sites, in the structure's order.", "The formation energy is relative to bcc K, V's fitted energy, black As (not its usual form) and O₂'s fitted energy.", "Our list of phases has no other structure of this formula, so none was compared.", "In our tests on six oxides and oxyhalides of Ti or V with one d electron, the gap in r²SCAN with a U was 0.1 to 0.7 eV too narrow in three, but about 0.8 too wide in the three whose measured gaps are only 0.1 to 0.2 eV.", "r²SCAN+U can choose the wrong magnetic order, or give one to a crystal that really has none.", "A U can give moments to a compound with one d electron that really has none, as it does the metal SrVO₃, and VO₂, whose ions really pair."], "caution": "Some of these results are doubtful; see the notes after them.", "structure": {"cell": {"a": 13.059, "b": 6.542, "c": 10.69}, "sites": [["K", "4a", 0.1058, 0.2054, 0], ["K", "4a", 0.1248, 0.774, 0.2558], ["V", "4a", 0.1249, 0.4975, 0.5678], ["V", "4a", 0.2484, 0.7727, 0.8165], ["As", "4a", 0.0017, 0.3242, 0.3065], ["As", "4a", 0.1817, 0.0003, 0.5523], ["O", "4a", 0.0059, 0.5273, 0.677], ["O", "4a", 0.0155, 0.4858, 0.4269], ["O", "4a", 0.0995, 0.8346, 0.8202], ["O", "4a", 0.1059, 0.2007, 0.5874], ["O", "4a", 0.1066, 0.7987, 0.5183], ["O", "4a", 0.107, 0.1757, 0.2874], ["O", "4a", 0.2139, 0.5505, 0.6752], ["O", "4a", 0.2217, 0.4447, 0.4276], ["O", "4a", 0.2358, 0.4514, 0.1709], ["O", "4a", 0.2368, 0.5361, 0.93]], "relaxed_in": "r²SCAN+U (U = 1 eV on V)", "before_relaxation": {"source": "a measured one from the Crystallography Open Database", "space_group": "Pna2_1", "cell": {"a": 13.067, "b": 6.537, "c": 10.723}, "sites": [["K", "4a", 0.105, 0.2077, 0], ["K", "4a", 0.121, 0.7749, 0.2546], ["V", "4a", 0.1228, 0.5002, 0.5721], ["V", "4a", 0.2489, 0.7764, 0.8216], ["As", "4a", 0.0022, 0.3221, 0.3107], ["As", "4a", 0.1813, 0.0011, 0.5562], ["O", "4a", 0.0052, 0.5313, 0.6795], ["O", "4a", 0.0155, 0.4859, 0.4282], ["O", "4a", 0.0992, 0.8348, 0.8232], ["O", "4a", 0.1047, 0.2004, 0.5884], ["O", "4a", 0.1075, 0.7985, 0.5202], ["O", "4a", 0.1077, 0.1747, 0.2902], ["O", "4a", 0.2142, 0.5435, 0.6752], ["O", "4a", 0.2227, 0.4516, 0.4273], ["O", "4a", 0.2364, 0.4516, 0.173], ["O", "4a", 0.2371, 0.5403, 0.9334]]}}, "values": {"formation_energy_eV_per_atom": -2.088, "energy_above_hull_meV_per_atom": 0, "band_gap_eV": 1.36, "gap_is_direct": true, "least_direct_gap_eV": 1.36, "density_g_per_cm3": 3.56, "volume_Å3_per_atom": 14.27, "magnetic_order": "ferromagnetic", "kind_of_order_is_decided_in_this_method": false, "net_moment_μB_per_formula_unit": 1.0, "dimensions_of_bonding": 3, "is_polar": true, "nearest_neighbours_Å": {"As–O": 1.67, "V–O": 1.67, "K–O": 2.66}, "neighbours": {"K1": "9 O at 2.68 to 3.18 Å [1 more O at 3.81 Å]", "K2": "9 O (8 at 2.66 to 3.11 and 1 at 3.51 Å) [3 more O at 3.94 to 3.98 Å]", "V1 and V2": "6 O (1 at 1.67 to 1.68 and 5 at 1.95 to 2.14 Å) [VO₆ octahedron, uneven bonds, angles 77 to 103°]", "As1 and As2": "4 O at 1.67 to 1.70 Å [AsO₄ tetrahedron, angles 102 to 116°]", "O1, O2, O5, O9 and O10": "1 As at 1.67 to 1.70 Å, 1 V at 1.95 to 2.08 Å (As–O–V 122 to 131°) and 2 K at 2.68 to 3.11 Å", "O3": "1 As at 1.69 Å, 1 V at 1.99 Å (As–O–V 130°) and 1 K at 3.10 Å", "O4": "1 As at 1.68 Å, 1 V at 1.97 Å (As–O–V 132°) and 1 K at 3.51 Å", "O6": "1 As at 1.70 Å, 1 V at 2.02 Å (As–O–V 124°) and 2 K at 2.66 and 3.08 Å", "O7 and O8": "2 V (1 at 1.67 to 1.68 and 1 at 1.99 to 2.14 Å) (140 to 143° apart) and 2 K at 2.91 to 3.18 Å"}, "shortest_distances_of_other_pairs_Å": {"K–As": 3.4, "V–V": 3.48, "K–V": 3.66, "K–K": 3.94}, "lowest_mixture_of_other_formulas": [{"formula": "K3V3O6(AsO4)2", "space_group": "Pnma", "share_of_atoms": 0.611, "formation_energy_eV_per_atom": -2.11}, {"formula": "K2V3O8", "space_group": "P4bm", "share_of_atoms": 0.181, "formation_energy_eV_per_atom": -2.456, "structure_is_from": "the Materials Project"}, {"formula": "As2O3", "space_group": "P2_1/c", "share_of_atoms": 0.139, "formation_energy_eV_per_atom": -1.354, "structure_is_from": "the Materials Project"}, {"formula": "KAsO3", "space_group": "Pbcn", "share_of_atoms": 0.069, "formation_energy_eV_per_atom": -1.759, "structure_is_from": "the Materials Project"}], "energy_above_that_mixture_meV_per_atom": -45}, "measured": ["Measured at 150 K: a = 13.067 Å, b = 6.537 Å and c = 10.723 Å (Belkhiri et al., Acta Crystallographica E, 2012; COD 2235598). The relaxed volume is 0.3% smaller. In the measured cell, the relaxed fractional coordinates put every atom within 0.07 Å of its measured place.", "Measured: volume 14.31 Å³/atom (150 K, diffraction)."], "notes_on_the_results": {"notes": ["Through its 6 O, each V shares corners with 2 V (V–O–V 140 to 143°) and 4 As. Through its 4 O, each As shares corners with 4 V. That count leaves out K.", "The relaxed crystal is itself among the listed phases, one from the Materials Project, and the Materials Project or the COD lists a sample in its space group.", "The magnetic order is undecided, since the lowest states are too close to rank with confidence.", "The gap depends on the order: in r²SCAN+U and on the same k-points, another state, with opposed spins and no net moment, has a gap that is 0.08 eV wider.", "Occupations of the d shells' natural orbitals, out of 1 for each spin, with U = 1 eV on V: V1, majority 0.97, 0.36, 0.27, 0.25 × 2 and minority 0.31, 0.25, 0.20, 0.19, 0.09; V2, majority 0.98, 0.36, 0.28, 0.26, 0.24 and minority 0.30, 0.25, 0.19, 0.18, 0.09.", "The electrons with a U may settle in several states, and this is the lowest that a search found in this cell.", "The band gap is direct, at Γ. Both edges of the gap belong to the majority spin."]}, "run_times": {"relaxation_and_ground_state": ["The learned potential PET-OMat, first guess at the structure, which DFT may not use (64 atoms): 20 s on 4 vCPUs (AMD EPYC).", "r²SCAN+U single point, 60 runs: from 23 s (64 atoms, 12 k-points, light settings) to 6.2 min (64 atoms, 54 k-points, spin-polarised) on 16 vCPUs (Intel Xeon), summing to 61 min.", "r²SCAN+U search for the lowest filling of the orbitals, 2 runs (64 atoms, 4 k-points, spin-polarised, light settings): 3.1 to 5.9 min each on 4 vCPUs (Intel Xeon).", "r²SCAN+U relaxation (64 atoms, 12 k-points, spin-polarised, 7 steps): 88 s on 16 vCPUs (Intel Xeon).", "r²SCAN+U single point with band energies, 2 runs (64 atoms, 54 k-points, spin-polarised): 2.6 min (bands at 14 k-points) and 3.8 min (bands at 39 k-points) on 16 vCPUs (Intel Xeon).", "Together these used 19 vCPU-hours."]}}